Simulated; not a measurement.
{"formula": "HgS", "space_group": "F-43m", "property": "point defect", "of": {"defect": "interstitial Hg"}, "method": {"name": "HSE06 supercell at one k-point, with the atoms held where r²SCAN+rVV10 left them after a search in PBEsol, and corrected for its size", "program": "VASP 6.6.1, with our DFT code for the band gap and the permittivities, and pydefect 0.10.1 for the correction", "known_error": "This sort of defect wasn't checked systematically, but donors' levels deeper than 0.1 eV were 0.3 eV from measured ones on average, and anion vacancies' 0.5 eV; those tests had no host whose gap r²SCAN closes."}, "notes": ["A shallow level's depth isn't the hybrid's own, since the model takes its mass and permittivity from the study in r²SCAN.", "The remaining notes are on the crystal's structure and ground state.", "A real form can lie above another if it is made at high pressure or temperature. DFT can also misrank two forms, as r²SCAN puts rutile above anatase, and hcp Co above bcc."], "caution": "Some of these results are doubtful; see the notes after them.", "values": {"host_band_gap_eV": 0.39, "stable_charges": [2, 1, 0], "further_charges_may_be_stable": true, "transition_levels": [{"charges": "+2/+1", "above_valence_band_eV": 0.38, "below_conduction_band_eV": 0.01, "kind": "shallow donor"}, {"charges": "+1/0", "above_valence_band_eV": 0.39, "below_conduction_band_eV": 0.0, "kind": "shallow donor"}]}, "structure": {"cell": {"a": 5.895}, "sites": [["Hg", "4a", 0, 0, 0], ["S", "4c", 0.25, 0.25, 0.25]], "relaxed_in": "r²SCAN+rVV10", "starting_structure": "a measured one from the Crystallography Open Database"}, "ground_state": {"method": "r²SCAN+rVV10", "program": "our DFT code", "energy_above_hull_meV_per_atom": 42, "magnetic_order": "none"}, "notes_on_the_results": {"notes": ["From another starting structure this defect rearranged the whole cell, so a lower form exists, its energies are upper limits, and its levels may be wrong.", "Charges from +2 to 0 were calculated, in a supercell of 54 atoms whose images lie 12.5 Å apart. There, at one mean-value k-point, away from Γ, VASP relaxed ten defect structures with PBEsol, and then, with r²SCAN+rVV10, the best at each charge that the defect held. A relaxation stops, often at its first step in the second functional, once it is predicted to gain under 4 meV more in the first or 8 meV in the second, and that gain is counted. One that runs out of steps may have up to 50 meV left. The size correction (after Kumagai and Oba) uses a static permittivity of 18.9, from our DFT code's perturbation theory with r²SCAN. That functional gives this crystal next to no gap, so the permittivity is a rough one, from a coarse k-mesh that avoids the points of high symmetry, and with the response to a field in HSE06.", "VASP then ran HSE06 on two of the defect's structures and on the perfect cell, with the atoms held. Those are the states that were stable in r²SCAN or might become so, and the hybrid hasn't tested any other charge. The valence-band top is the perfect cell's highest level, moved by r²SCAN's step from its k-point to the true top, and the gap of 0.4 eV is HSE06's by our DFT code. Spin–orbit coupling is left out, and may narrow that gap by up to a few tenths of an eV.", "As the Fermi level rises through the gap, the defect's charge goes from +2 to +1, then 0. (+2/+1) is shallow: no deeper state of its electron was found, and a hydrogen-like model with a calculated band mass of 0.078 free-electron masses binds it by roughly 0.012 eV. (+1/0) is shallow: no deeper state of its electron was found, and a hydrogen-like model with a calculated band mass of 0.078 free-electron masses binds it by under 0.01 eV. No negative state was found to be stable in the gap.", "Counting from the valence-band top, the study from r²SCAN+rVV10's energies, in the same gap, has (+2/+1) shallow, about 0.012 eV from the conduction-band bottom by a hydrogen-like model; (+1/0) shallow, under 0.01 eV from the conduction-band bottom by a hydrogen-like model.", "At a charge of +2, it has 2 S at 2.35 Å, and one Hg atom has moved 1.4 Å away from it.", "In HSE06 some of the charge is in a band at a charge of +1, so that state is left out.", "No run was made at a negative charge, since the search stops where PBEsol shows no level of the defect's own for more electrons, so such a state isn't ruled out.", "These further numbers aren't settled. A state at a charge of +1 isn't counted, since some of the charge is in a band. If it is counted, then by HSE06's own states, at +2 and +1, (+2/+1) lies 1.09 eV inside the conduction band. The energy of so spread an electron depends on the cell. At its one k-point, the perfect crystal's lowest empty level lies 1.36 eV above the conduction-band bottom, and the electron gains up to 0.09 eV by exchange with itself.", "With so narrow a gap in r²SCAN the bands are far from parabolic, so the band mass is rough, and so is a shallow level's depth. Only the nearest neighbours are listed, so longer bonds may be left out.", "In r²SCAN+rVV10 the crystal's bands meet or nearly do, so its step to the valence-band top is rough.", "The remaining notes are on the crystal's structure and ground state.", "The crystal lies 42 meV per atom above another structure of this formula, a measured one (COD 9012082) in space group P3_221.", "The ground state's bands, in r²SCAN+rVV10, touch or overlap only slightly, and that functional can close a real gap."]}, "run_times": {"this_property": ["Our DFT code, r²SCAN single point, 2 runs (2 atoms): 3 s (6×6×6 k-mesh) and 6 s (16×16×16 k-mesh) on 4 vCPUs (AMD EPYC).", "Our DFT code, r²SCAN single point with band energies, 4 runs (2 atoms): from 3 s (1,024 k-points, bands at 2 k-points) to 8 s (1,024 k-points, bands at 413 k-points) on 4 vCPUs (AMD EPYC), summing to 21 s.", "Our DFT code, HSE06 single point (2 atoms, 7×7×7 k-mesh): 6 s on 16 vCPUs (AMD EPYC).", "Our DFT code, HSE06 single point with band energies, 2 runs (2 atoms, 7×7×7 k-mesh, bands at 2 k-points): 10 to 11 s each on 16 vCPUs (AMD EPYC).", "Our DFT code, r²SCAN DFPT permittivity and Born charges with their ground state, stopped by an error (2 atoms, 6×6×6 k-mesh): 4 s on 16 vCPUs (AMD EPYC).", "Our DFT code, HSE06 DFPT permittivity and Born charges with their ground state (2 atoms, 6×6×6 k-mesh): 3.8 min on 16 vCPUs (AMD EPYC).", "Our DFT code, r²SCAN DFPT Γ-point phonons with their ground state (2 atoms, 6×6×6 k-mesh): 19 s on 4 vCPUs (AMD EPYC).", "pydefect, finite-size charge corrections, 11 runs: 2 to 4 s each on 4 vCPUs, summing to 27 s.", "Its runs, timed or not, include those on the perfect crystal, and the semilocal search for the defect's structures."]}}